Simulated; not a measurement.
{"material": "amorphous Si₇₉Ca₂₁ oxynitride with 36% N", "nominal_atomic_percent": {"Ca": 8.34, "N": 21.7, "O": 38.57, "Si": 31.39}, "how_its_cells_were_made": "The learned potential PET-MAD-S 1.6 cooled 6 melts of about 102 atoms (starting temperature 3900 to 4200 K) at 85 to 92 K/ps, with its pressure corrected to DFT's, to 45% of their starting temperature, and then to 300 K in a few ps. VASP, in r²SCAN+rVV10 without spin, then relaxed each glass's atoms and volume at 0 K. Springs kept the hot anions from pairing. So fast a quench leaves more disorder than a real glass has, and the composition may really crystallise or unmix.", "cell": "Number 6 of 6. One cell's values scatter about the glass's.", "atoms_in_the_cell": {"Ca": 9, "N": 22, "O": 40, "Si": 32}, "structure": {"method": "A learned potential's quench, last relaxed in r²SCAN+rVV10 by our DFT code.", "cubic_cell_side_angstrom": 10.8, "positions_angstrom": {"Ca": [[8.32, 2.05, 2.89], [7.15, 3.57, 9.97], [5.97, 7.68, 10.26], [1.29, 0.55, 8.38], [1.62, 2.03, 2.99], [2.32, 6.57, 0.03], [8.1, 10.08, 4.83], [10.69, 7.99, 4.92], [4.79, 1.76, 7.75]], "N": [[7.23, 1.09, 10.05], [5.57, 9.44, 3.59], [9.1, 3.8, 5.85], [9.21, 7.93, 9.12], [1.9, 6.11, 8.43], [3.14, 10.17, 4.53], [2.53, 7.73, 6.12], [9.67, 5.37, 8.17], [4.55, 6.71, 4.4], [3.72, 1.65, 1.82], [10.27, 0.89, 3.81], [5.36, 9.09, 6.01], [5.54, 3.98, 5.3], [4.32, 4.33, 2.77], [0.82, 10.09, 6.0], [1.37, 8.62, 10.45], [0.93, 4.19, 6.6], [2.37, 5.56, 4.08], [1.23, 10.3, 2.21], [5.62, 9.81, 8.86], [0.74, 6.56, 2.02], [7.51, 1.68, 5.26]], "O": [[4.54, 6.21, 0.56], [6.58, 5.7, 2.22], [9.89, 5.99, 5.58], [8.81, 2.84, 0.8], [9.13, 8.66, 6.39], [3.15, 3.43, 5.06], [10.59, 9.76, 8.74], [2.77, 2.85, 10.35], [5.75, 3.74, 8.07], [9.86, 1.32, 9.56], [3.28, 9.2, 1.62], [9.72, 0.33, 1.25], [8.96, 6.59, 2.5], [1.72, 4.23, 1.53], [8.3, 10.45, 7.97], [6.98, 8.21, 1.72], [5.01, 1.1, 5.34], [9.94, 1.26, 6.48], [0.69, 4.13, 9.63], [4.66, 1.22, 10.0], [4.16, 7.73, 8.3], [9.86, 8.46, 0.76], [5.59, 3.65, 0.87], [2.37, 0.28, 10.6], [5.74, 10.08, 0.72], [2.65, 2.23, 7.5], [9.85, 6.02, 0.01], [7.4, 5.93, 9.78], [2.0, 8.12, 3.67], [0.54, 2.2, 0.72], [6.0, 2.31, 3.2], [1.33, 1.88, 5.27], [4.28, 5.63, 6.91], [7.18, 5.63, 6.81], [8.14, 2.3, 7.9], [7.53, 10.79, 2.65], [0.2, 4.21, 3.74], [7.16, 7.44, 4.26], [9.7, 9.17, 3.37], [3.29, 10.07, 7.29]], "Si": [[2.1, 2.99, 6.2], [8.64, 2.26, 6.33], [9.26, 9.13, 7.89], [6.05, 2.38, 4.85], [10.58, 4.47, 5.32], [10.08, 6.94, 1.37], [4.03, 4.74, 4.4], [6.47, 9.75, 2.14], [2.89, 7.07, 4.55], [7.43, 6.98, 2.7], [3.42, 1.49, 0.2], [8.77, 5.29, 6.69], [4.71, 9.17, 7.66], [4.81, 10.34, 4.84], [5.71, 4.75, 6.84], [9.8, 1.69, 0.37], [1.24, 5.24, 2.83], [0.18, 0.7, 5.33], [2.51, 9.53, 3.06], [2.37, 9.5, 5.99], [1.98, 9.74, 0.7], [3.13, 6.72, 7.47], [10.34, 10.45, 2.64], [8.36, 0.99, 8.88], [10.53, 8.67, 10.05], [5.64, 7.98, 4.64], [5.91, 0.1, 10.09], [0.66, 5.01, 8.18], [4.84, 2.83, 2.16], [5.19, 5.17, 1.57], [1.38, 3.45, 0.11], [8.94, 6.28, 9.47]]}}, "density": {"method": "The volume that VASP's r²SCAN+rVV10 gave after the learned potential's quench.", "known_error": "It was 4% from the measured density (root mean square) in 45 oxide glasses and dense films.", "g_per_cm3": 2.91}, "thermal_conductivity": {"method": "Calculated by the harmonic theory of Allen and Feldman, in r²SCAN+rVV10 without spin, by our plane-wave PAW DFT code. That relaxed the cell's atoms again at its volume, to 0.003 eV/Å, and found its force constants by perturbation theory, at 500 eV and Γ. They were interpolated to 4×4×4 wavevectors, with the long-ranged forces of the Born charges. A mode's diffusivity sums its couplings to the others by the heat flux, and we gave that sum's delta function a Gaussian's standard deviation of 1.5 meV, which is four spacings of the lower half of the modes. The modes have Bose–Einstein statistics, and the structure is frozen at every temperature. Anharmonicity, the long free paths of sound waves, any electrons' heat and a film's interfaces are left out.", "known_error": "It usually reads low, and it failed its check on films. For about 55 bulk oxide glasses at room temperature, it gave a median 0.8 of the measured value, and 0.65 to 1.1 for eight in ten. About a quarter of those were measured as diffusivities, which we multiplied by our own heat capacities. For 19 oxide and nitride films the median was 0.8 too, but that range was 0.5 to 1.6, and it predicted the changes between one laboratory's films no better than assuming none. In–Zn and In–Ga–Zn oxides read 0.45 to 0.75, and no oxide of Hf or Zr could be checked. Other temperatures are nearly unchecked, and the cold values can be much lower still, as Si₃N₄'s was at 100 K.", "at_300_k_w_per_m_k": 1.05, "along_x_y_and_z_at_300_k_w_per_m_k": [1.05, 0.995, 1.12], "by_temperature_w_per_m_k": {"100 K": 0.481, "150 K": 0.7, "200 K": 0.856, "250 K": 0.969, "300 K": 1.05, "400 K": 1.17, "500 K": 1.24, "600 K": 1.28}}, "dielectric_response": {"method": "Perturbation theory in r²SCAN+rVV10 by our DFT code, on a shifted 2×2×2 mesh, with the ions' part from the harmonic modes at Γ. One soft mode can dominate that part in a cell.", "known_error": "These weren't themselves checked against measurements. In 356 oxide cells both constants were a median 2% above those of a method in VASP, whose static constant erred by about 25% against measured oxides. That one was 1.6 to 1.8 times too high for five of nine films with much La or Zr, and only 0.4 to 0.6 of the four highest measured constants, those of Nb₂O₅, SrTa₂O₆, LaLuO₃ and a bismuth borate.", "electronic_dielectric_constant": 3.12, "static_dielectric_constant": 8.42, "mean_born_charges_e": {"Ca": 2.45, "N": -2.19, "O": -1.88, "Si": 3.17}}, "run_times": ["r²SCAN+rVV10 relaxation, perturbation theory with a field and Allen–Feldman sums in our DFT code (103 atoms): 400 s on 16 vCPUs (AMD EPYC)."]}